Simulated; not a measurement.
{"formula": "GaNb4S8", "space_group": "F-43m", "property": "relaxed structure and ground state", "method": {"name": "PBE+D3", "program": "dft", "in_general": "The crystal is relaxed with density functional theory in a plane-wave PAW code, using PBE+D3, with spin. That is PBE, a GGA functional, with the D3(BJ) correction for dispersion forces. DFT starts from a learned potential's guess (PET-MAD or PET-OMat) where that lies near the starting structure, and from the starting structure too where the guess goes far. A few collinear magnetic orders are tried wherever a moment survives, and the relaxation keeps the starting symmetry unless such an order lowers it. All this is at 0 K, for perfectly ordered crystals, without zero-point energy, spin–orbit coupling or a Hubbard U."}, "values": {"volume_Å3_per_atom": 18.79, "density_g_per_cm3": 4.74, "formation_energy_eV_per_atom": -1.077, "band_gap_eV": 0.0, "magnetic_order": "none"}, "structure": {"cell": {"a": 9.923}, "sites": [["Ga", "4a", 0, 0, 0], ["Nb", "16e", 0.3944, 0.3944, 0.3944], ["S", "16e", 0.1333, 0.1333, 0.1333], ["S", "16e", 0.6339, 0.6339, 0.6339]], "relaxed_in": "PBE+D3", "starting_structure": "a measured one from the Crystallography Open Database", "before_relaxation": {"space_group": "F-43m", "cell": {"a": 9.985}, "sites": [["Ga", "4a", 0, 0, 0], ["Nb", "16e", 0.3946, 0.3946, 0.3946], ["S", "16e", 0.1329, 0.1329, 0.1329], ["S", "16e", 0.6328, 0.6328, 0.6328]]}}, "measured": ["Measured at 293 K: a = 9.985 Å (Pocha et al., Journal of the American Chemical Society, 2005; COD 4100183). The relaxed volume is 1.9% smaller. In the measured cell, the relaxed fractional coordinates put every atom within 0.02 Å of its measured place."], "notes_on_the_results": {"notes": ["Relaxed GaNb₄S₈: space group F-43m, 13 atoms in the primitive cell, 18.79 Å³ per atom, 4.74 g/cm³", "Neighbours: Ga has 4 S at 2.29 Å [GaS₄ tetrahedron]. Nb has 6 S (3 at 2.41 and 3 at 2.62 Å) and 3 Nb at 2.96 Å [NbS₆ octahedron, angles 77 to 102°]. S1 has 1 Ga at 2.29 Å and 3 Nb at 2.62 Å. S2 has 3 Nb at 2.41 Å.", "Formation energy: −1.077 eV per atom, from α-Ga (space group Cmce), bcc Nb (space group Im-3m) and orthorhombic S₈ (space group Fddd).", "Magnetism: no moments. No lower state came from starting with parallel or opposed spins.", "Band gap (PBE+D3): none, so it is a metal. The density of states at the Fermi level, averaged over about 0.1 eV, is 0.46 per eV per atom."]}, "run_times": {"this_calculation": ["PBE+D3 single point, 10 runs: from 7 s (13 atoms, 5×5×5 k-mesh, light settings) to 29 s (26 atoms, 64 k-points, spin-polarised, light settings) on 4 vCPUs (Intel Xeon), summing to 2.4 min.", "PBE+D3 single point (26 atoms, 64 k-points, spin-polarised, light settings): 24 s on 16 vCPUs (Intel Xeon).", "PBE+D3 relaxation (13 atoms, 6×6×6 k-mesh, 7 steps): 40 s on 4 vCPUs (Intel Xeon).", "PBE+D3 single point with band energies (13 atoms, 6×6×6 k-mesh, bands at 45 k-points): 16 s on 4 vCPUs (Intel Xeon).", "s-dftd3, D3 dispersion energies at several volumes (13 atoms): 1 s on 4 vCPUs (AMD EPYC).", "Together these used 20 vCPU-minutes."]}}